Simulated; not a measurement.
{"material": "amorphous Al₆₉B₃₁ oxynitride with 28% N", "family": "silicate glasses and oxynitrides", "design": {"base": "Al", "second": "B", "second_percent": 31, "third": null, "third_percent": 0, "fourth": null, "fourth_percent": 0, "nitrogen": 28}, "nominal_atomic_percent": {"Al": 29.8, "B": 13.39, "N": 15.91, "O": 40.91}, "method": "One cell of this glass, which learned potentials quenched from the melt and DFT then relaxed. One cell's values scatter about the glass's. Springs kept the hot anions from pairing. So fast a quench leaves more disorder than a real glass has, and the composition may really crystallise or unmix. VASP then calculated the cells in r²SCAN+rVV10 at one k-point, without spin. A cell counts as relaxed if no force is over 0.15 eV/Å. A learned potential proposes how the ions follow a strain or a field, and directions in which it slides are pinned. That can leave one cell's modulus a fifth too high. The moduli are Voigt's averages, an upper bound. Neighbours are counted within 1.32 times the cation's usual distance to its three nearest anions, and their means are over the cations. The mean bond length averages each kind of bond's median. The formation energy is from the elements' crystals and molecules, whose runs had their own cutoff and k-meshes, with no correction. The electrons' responses are plain r²SCAN's. The spectrum is of independent electrons on a finer mesh, with the empty bands raised by HSE06's shift. Tauc's line is fitted where α is 30,000 to 200,000 per cm, and no gap is given where it ends well below the cells' lowest transitions. The index is at 633 nm, from ε∞ in a finite field, with that spectrum's dispersion.", "check_against_measurements": {"summary": "Against measurements on dense films and bulk glasses of oxides and oxynitrides, this method's mean error, and its root-mean-square error in a change, were: density 1% low and 5% (45 cases); Young's modulus 18% low and 21% (29 cases); index 1% high and 3% (34 cases); dielectric constant κ 3% low and 37% (76 cases); Tauc gap 13% low and 23% (31 cases, and 1 with no value). Over amorphous materials of all sorts, they were 1% high and 2% for 50 bond lengths, and 1% high and 13% for 53 coordination numbers. No formation energy or thermal conductivity was compared.", "properties": {"density": {"bar": "met", "least_change_taken_as_resolved": "12%"}, "Young's modulus": {"bar": "missed, with an error in a change of 21% (23% among films), against a bar of 11% and 64% for predicting no change", "least_change_taken_as_resolved": "26%"}, "refractive index": {"bar": "missed, with an error in a change of 4.1% among films, against a bar of 3.5% and 19% for predicting no change", "least_change_taken_as_resolved": "7%"}, "dielectric constant κ": {"bar": "missed, with an error in a change of 37% (45% among films), against a bar of 15% and 90% for predicting no change", "least_change_taken_as_resolved": "45%"}, "Tauc gap": {"bar": "missed, with an error in a change of 23%, against a bar of 9% and 39% for predicting no change", "least_change_taken_as_resolved": "26%"}, "mean bond length": {"bar": "missed, with an error in a change of 2.7% among films, against a bar of 2% and 22% for predicting no change", "least_change_taken_as_resolved": "4%"}, "mean coordination number": {"bar": "missed, with an error in a change of 13% (15% among films), against a bar of 10% and 69% for predicting no change", "least_change_taken_as_resolved": "17%"}}}, "atoms_in_the_cell": {"Al": 30, "B": 14, "N": 16, "O": 42}, "density_g_per_cm3": 2.688, "youngs_modulus_gpa": 137.184, "mean_coordination": 3.909, "mean_bond_length_angstrom": 1.728, "formation_energy_ev_per_atom": -2.448, "static_dielectric_constant": 7.041, "refractive_index": 1.713, "tauc_gap_ev": 5.321, "bulk_modulus_gpa": 103.067, "shear_modulus_gpa": 53.664, "electronic_dielectric_constant": 2.877, "hse06_gap_between_levels_at_gamma_ev": 4.704, "failures": [], "structure_from_the_learned_potential": {"cubic_cell_side_angstrom": 10.472, "positions_angstrom": {"Al": [[2.85, 1.386, 4.006], [3.91, 10.161, 6.191], [3.366, 1.436, 8.743], [4.712, 5.701, 5.062], [3.461, 4.435, 2.837], [1.226, 9.138, 4.615], [5.535, 0.808, 2.949], [8.11, 1.582, 8.605], [1.06, 9.778, 10.341], [1.513, 2.378, 0.247], [3.754, 3.056, 5.852], [0.482, 1.109, 8.483], [2.417, 5.237, 10.347], [9.57, 5.121, 5.907], [3.11, 7.432, 6.681], [3.906, 0.001, 0.955], [7.206, 2.801, 1.048], [9.099, 8.898, 1.578], [6.696, 10.237, 10.427], [7.866, 5.91, 8.398], [6.755, 3.826, 6.501], [4.776, 4.114, 0.122], [5.179, 6.356, 8.299], [8.745, 7.842, 5.86], [8.017, 0.944, 3.341], [0.112, 1.276, 2.952], [9.741, 0.403, 5.795], [0.514, 4.321, 2.971], [10.25, 4.027, 8.805], [1.653, 7.954, 1.587]], "B": [[5.705, 2.714, 8.616], [2.194, 6.633, 3.856], [1.468, 9.865, 7.196], [9.283, 3.022, 4.916], [3.673, 4.083, 8.096], [8.552, 4.902, 2.24], [1.706, 5.144, 7.136], [9.296, 0.944, 0.652], [6.366, 9.188, 4.854], [7.132, 7.777, 10.204], [4.304, 9.239, 8.804], [9.54, 6.72, 3.38], [6.099, 5.085, 2.524], [7.872, 9.876, 7.681]], "N": [[8.351, 3.72, 5.693], [7.656, 8.745, 0.473], [8.032, 1.35, 0.037], [3.955, 5.057, 9.196], [2.299, 9.124, 6.206], [3.725, 1.293, 5.556], [4.943, 5.395, 3.262], [9.771, 5.576, 2.513], [1.651, 7.845, 3.406], [9.226, 0.332, 2.036], [6.611, 6.908, 9.37], [0.172, 0.98, 0.048], [4.409, 2.798, 8.048], [9.343, 1.612, 4.426], [2.819, 4.24, 6.974], [1.266, 9.831, 8.575]], "O": [[2.26, 6.687, 0.652], [6.011, 4.279, 1.342], [7.033, 10.406, 8.646], [1.807, 2.184, 8.746], [1.356, 0.365, 3.827], [5.14, 9.216, 5.425], [6.792, 2.49, 7.813], [9.124, 7.922, 2.966], [9.682, 2.377, 8.381], [4.832, 9.544, 10.015], [2.455, 9.461, 0.964], [7.382, 5.458, 2.786], [4.057, 10.389, 8.006], [8.599, 3.681, 1.629], [3.208, 1.412, 0.08], [6.676, 10.369, 4.005], [5.854, 2.813, 9.988], [0.932, 2.696, 2.157], [3.817, 0.723, 2.713], [0.383, 4.627, 7.178], [3.021, 6.508, 4.955], [1.061, 4.095, 10.107], [5.258, 4.013, 5.573], [3.075, 3.168, 4.001], [1.841, 6.452, 7.393], [1.977, 5.38, 3.178], [3.286, 4.056, 1.092], [9.681, 6.564, 4.773], [9.991, 9.207, 5.284], [0.15, 8.567, 0.77], [4.049, 8.01, 8.311], [8.536, 0.512, 7.089], [4.752, 6.597, 6.569], [0.773, 0.604, 6.678], [6.777, 2.053, 2.703], [8.719, 6.338, 6.914], [10.431, 3.808, 4.598], [8.175, 8.657, 7.386], [8.888, 4.899, 9.302], [5.684, 0.202, 1.333], [7.273, 8.245, 4.97], [6.45, 5.044, 7.73]]}}, "structure_relaxed_by_dft": {"cubic_cell_side_angstrom": 10.468, "positions_angstrom": {"Al": [[2.851, 1.396, 3.996], [3.916, 10.148, 6.186], [3.373, 1.449, 8.74], [4.692, 5.693, 5.062], [3.451, 4.431, 2.831], [1.226, 9.136, 4.61], [5.517, 0.806, 2.968], [8.11, 1.591, 8.599], [1.054, 9.777, 10.333], [1.514, 2.378, 0.235], [3.771, 3.032, 5.863], [0.485, 1.113, 8.47], [2.413, 5.236, 10.334], [9.58, 5.117, 5.896], [3.106, 7.42, 6.686], [3.909, 0.005, 0.957], [7.194, 2.8, 1.05], [9.093, 8.893, 1.582], [6.69, 10.235, 10.433], [7.856, 5.913, 8.395], [6.757, 3.832, 6.492], [4.776, 4.11, 0.123], [5.176, 6.347, 8.298], [8.759, 7.835, 5.872], [8.009, 0.934, 3.339], [0.115, 1.273, 2.951], [9.743, 0.409, 5.799], [0.507, 4.318, 2.962], [10.238, 4.026, 8.801], [1.653, 7.954, 1.575]], "B": [[5.713, 2.721, 8.598], [2.182, 6.631, 3.852], [1.463, 9.853, 7.194], [9.277, 3.022, 4.91], [3.677, 4.084, 8.079], [8.545, 4.912, 2.237], [1.712, 5.133, 7.135], [9.293, 0.954, 0.646], [6.373, 9.172, 4.865], [7.122, 7.768, 10.218], [4.301, 9.24, 8.801], [9.55, 6.727, 3.381], [6.085, 5.099, 2.535], [7.869, 9.865, 7.691]], "N": [[8.35, 3.72, 5.685], [7.651, 8.744, 0.483], [8.026, 1.359, 0.034], [3.953, 5.048, 9.188], [2.299, 9.114, 6.203], [3.764, 1.277, 5.522], [4.923, 5.427, 3.255], [9.761, 5.586, 2.508], [1.651, 7.844, 3.397], [9.226, 0.335, 2.031], [6.596, 6.908, 9.372], [0.17, 0.987, 0.031], [4.416, 2.8, 8.025], [9.341, 1.611, 4.423], [2.818, 4.228, 6.956], [1.252, 9.819, 8.567]], "O": [[2.27, 6.692, 0.641], [5.991, 4.268, 1.36], [7.027, 10.404, 8.652], [1.815, 2.183, 8.737], [1.358, 0.365, 3.829], [5.144, 9.194, 5.434], [6.803, 2.496, 7.794], [9.124, 7.931, 2.978], [9.68, 2.379, 8.37], [4.837, 9.55, 10.011], [2.455, 9.463, 0.959], [7.372, 5.474, 2.79], [4.042, 10.396, 8.002], [8.584, 3.68, 1.637], [3.213, 1.418, 0.079], [6.675, 10.355, 4.014], [5.859, 2.811, 9.977], [0.92, 2.693, 2.144], [3.801, 0.727, 2.696], [0.38, 4.623, 7.178], [3.002, 6.501, 4.964], [1.058, 4.096, 10.09], [5.26, 4.013, 5.562], [3.076, 3.172, 3.999], [1.852, 6.438, 7.425], [1.966, 5.376, 3.172], [3.278, 4.058, 1.086], [9.706, 6.567, 4.781], [9.997, 9.202, 5.304], [0.145, 8.567, 0.768], [4.046, 8.012, 8.308], [8.538, 0.507, 7.094], [4.742, 6.585, 6.572], [0.778, 0.62, 6.675], [6.767, 2.043, 2.705], [8.719, 6.326, 6.911], [10.43, 3.816, 4.59], [8.186, 8.643, 7.403], [8.864, 4.881, 9.296], [5.683, 0.189, 1.352], [7.285, 8.231, 4.986], [6.445, 5.043, 7.727]]}}, "run_times": ["melt and quench on the learned potential PET-MAD-S 1.6 (with VASP's single points, to correct its pressure), 6 runs (97 to 102 atoms): 2,567 to 3,614 s each on 4 vCPUs (Intel Xeon).", "r²SCAN+rVV10 relaxation in VASP, 6 runs (97 to 102 atoms): 227 to 551 s each on 16 vCPUs (AMD EPYC, Intel Xeon).", "r²SCAN response to a field in VASP, 4 runs (97 to 102 atoms): 422 to 831 s each on 16 vCPUs (AMD EPYC, Intel Xeon).", "r²SCAN+rVV10 force constants in VASP, 4 runs (97 to 102 atoms): 415 to 851 s each on 16 vCPUs (AMD EPYC, Intel Xeon).", "r²SCAN+rVV10 elastic constants in VASP, 6 runs (97 to 102 atoms): 381 to 776 s each on 16 vCPUs (AMD EPYC, Intel Xeon).", "HSE06 levels in VASP, 4 runs (97 to 102 atoms): 57 to 128 s each on 16 vCPUs (AMD EPYC, Intel Xeon).", "r²SCAN optical spectrum in VASP, 4 runs (97 to 102 atoms): 255 to 435 s each on 16 vCPUs (AMD EPYC)."]}